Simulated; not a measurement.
{"formula": "YAgAuZn", "space_group": "F-43m", "property": "orbital make-up of the electronic states", "method": {"name": "r²SCAN, with Löwdin's projections of the states", "program": "our DFT code", "known_error": "In our tests on 61 crystals, our DFT code and VASP agreed within 0.05 eV on a centre and 1 point on a share nine times in ten, but another choice of orbitals often changes a share by 10 to 60% of itself, and typically moves a centre by 0.1 eV, or by 0.3 for an early metal's d and 0.7 for a metal's p."}, "notes": ["Our DFT code projects the states on free atoms' orbitals, made orthogonal by Löwdin's method, and our own script averages over energy, so counts and shares are approximate.", "A shell's centre is the mean energy of the middle 80% of its filled states, over all its element's atoms, and its marks are the means around their 10% and 90% points. Its count includes its share of the bonds, so a formally empty shell has one too.", "In our tests against measurement (in arXiv:1505.05245 and arXiv:2007.11150), r²SCAN put the d states of Zn and Cd 1.6 to 3.2 eV too high.", "Energies are from the Fermi level, and states are counted down to −12 eV, or −17 for Y 4d and Zn 3d. A shell may have gaps between its marks, so its centre is a mean and needn't be a level. Weight in a distant band can pull a mark far out, and the centre too.", "Densities of states are of both spins, and are converged to about 5%, except beside narrow peaks and in dips. Those at the Fermi level are averaged over about 0.1 eV, so beside a steep edge they take in its tail.", "The rest of the states lies in shells that aren't named, such as most elements' outer s, or in no orbital, as between the atoms. Most metals' empty p shells aren't projected on, so their neighbours' counts and shares take in part of that weight.", "The d shell of Y is wide enough to take in part of the neighbours' states, so its weight in the filled states and at the Fermi level can be too high.", "These states are calculated without spin–orbit coupling, which would split Au 5d."], "values": {"filled_shells": {"Y 4d": {"electrons_per_atom": 2.6, "centre_eV": -2.46, "lower_mark_eV": -5.9, "upper_mark_eV": -0.2}, "Ag 4d": {"electrons_per_atom": 9.8, "centre_eV": -4.74, "lower_mark_eV": -5.7, "upper_mark_eV": -3.6}, "Au 5d": {"electrons_per_atom": 9.6, "centre_eV": -4.79, "lower_mark_eV": -5.7, "upper_mark_eV": -3.6}, "Zn 3d": {"electrons_per_atom": 10.0, "centre_eV": -7.52, "lower_mark_eV": -7.6, "upper_mark_eV": -7.4}}, "states_at_the_fermi_level_per_eV_per_atom": 0.63, "mean_states_per_eV_per_atom_in_ranges_from_the_fermi_level": {"−1.5 to 0 eV": 0.39, "−0.3 to 0 eV": 0.59, "0 to 0.3 eV": 0.57, "0 to 1.5 eV": 0.34}, "shares_at_the_fermi_level_percent": {"Y 4d": 60, "Au 5d": 4, "Ag 4d": 2, "the rest": 33}, "states_at_the_fermi_level_per_eV_per_atom_of_its_element": {"Y 4d": 1.52, "Ag 4d": 0.053, "Au 5d": 0.097, "Zn 3d": 0.011}}, "structure": {"cell": {"a": 6.775}, "sites": [["Y", "4a", 0, 0, 0], ["Ag", "4b", 0.5, 0.5, 0.5], ["Au", "4c", 0.25, 0.25, 0.25], ["Zn", "4d", 0.75, 0.75, 0.75]], "relaxed_in": "r²SCAN", "starting_structure": "a calculated one from the Open Quantum Materials Database"}, "ground_state": {"method": "r²SCAN", "program": "our DFT code", "energy_above_hull_meV_per_atom": 129, "magnetic_order": "none"}, "notes_on_the_results": {"notes": ["Within 1.5 eV of the Fermi level the density of states, per eV and atom and averaged over about 0.1 eV, is highest (0.63) at the Fermi level. It stays above half of that from −0.78 to +0.62 eV. Within 1.5 eV of the Fermi level it is lowest (0.20) at +1.00 eV."]}, "run_times": {"this_property": ["Our DFT code, r²SCAN single point with density of states (4 atoms, 9×9×9 k-mesh, 17×17×17 k-mesh for the density of states): 34 s on 4 vCPUs (Intel Xeon)."]}}